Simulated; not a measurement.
{"formula": "Ho(OH)3", "space_group": "P6_3/m", "property": "surface energy and band edges", "of": {"face": "(1 0 -1 0)", "termination": "O, with 2 H at 0.29 Å beneath it as cut"}, "method": {"name": "r²SCAN on a slab, with HSE06 for the band edges that are marked so", "program": "our DFT code", "known_error": "In our tests on ten faces, ionisation energies were on average 0.4 eV off in HSE06 and 0.8 in r²SCAN, and up to 1.1 and 1.7 too low (MgO), and seven faces' affinities 0.3 and 0.4 eV off on average, and up to 0.9 and 1.2; the surface energy is untested."}, "notes": ["The band edges leave out the 4f levels of Ho, which may really lie in the gap and set the ionisation energy or the affinity.", "The slab is bare and stoichiometric. A learned potential (PET-OMat) chose its cut and starting positions, from which r²SCAN relaxed it, with its middle held. A reconstruction may have been missed.", "The remaining notes are on the crystal's structure and ground state.", "Ho is calculated as trivalent, with its 4f electrons held in the core, so their moment and levels are left out. Its PAW file is pslibrary's, regenerated with an added f projector that was set by agreement with VASP.", "The gap in r²SCAN is usually too narrow, but the 4f levels that are left out, above all Pr's and Tb's, can really lie inside a wide gap, and make the real one narrower still."], "caution": "The crystal's structure or ground state is in some doubt; see the notes after the results.", "structure": {"cell": {"a": 6.231, "c": 3.501}, "sites": [["Ho", "2c", "1/3", "2/3", 0.25], ["O", "6h", 0.396, 0.0842, 0.25], ["H", "6h", 0.2764, 0.1389, 0.25]], "relaxed_in": "r²SCAN", "starting_structure": "a measured one from the Crystallography Open Database", "slab": {"atoms": 42, "thickness_A": 16.2, "surface_cell": {"a": 3.5, "b": 6.23, "gamma": 90.0}}}, "values": {"surface_energy_J_per_m2": 0.37, "ionisation_energy_eV": 5.78, "electron_affinity_eV": 1.41, "ionisation_energy_hse06_eV": 6.57, "electron_affinity_hse06_eV": 1.06, "gap_at_face_eV": 4.37, "tensile_surface_stress_averaged_over_directions_N_per_m": 0.6, "outer_atoms_move_out_from_slab_middle_A": {"O": -0.01}}, "ground_state": {"method": "r²SCAN", "program": "our DFT code", "energy_above_hull_meV_per_atom": 0, "magnetic_order_without_4f_moments": "none"}, "notes_on_the_results": {"notes": ["The cut breaks 9.2 Ho–O (2.43 Å) bonds per nm², besides 18.3 H···O (2.31 Å) hydrogen bonds, for the two new faces together.", "The remaining notes are on the crystal's structure and ground state.", "Learned potentials relaxed some other structures of this formula and put them higher, and DFT didn't calculate them, so one may still be lower."]}, "run_times": {"this_property": ["The learned potential PET-OMat, first guess at the structure, which DFT may not use (14 atoms): 10 s on 4 vCPUs (AMD EPYC).", "The learned potential PET-OMat, screening and relaxations of candidate slabs, 3 runs (at most 128 atoms): from 2.9 min (1 face) to 9.7 min (12 faces) on 16 vCPUs (AMD EPYC), summing to 16 min.", "Our DFT code, r²SCAN relaxation in a fixed cell, 6 runs (cell with vacuum): from 10 s (28 atoms, 15 k-points, 5 steps) to 32 s (84 atoms, 9 k-points, 6 steps) on 16 vCPUs (AMD EPYC), summing to 2.1 min.", "Our DFT code, r²SCAN single point, 6 runs: from 7 s (14 atoms, 96 k-points) to 25 s (56 atoms, 4 k-points, cell with vacuum) on 4 vCPUs (AMD EPYC), summing to 77 s.", "Our DFT code, r²SCAN single point, 6 runs (cell with vacuum): from 11 s (56 atoms, 8 k-points) to 19 s (84 atoms, 12 k-points) on 16 vCPUs, summing to 89 s.", "Our DFT code, r²SCAN single point with band energies, 3 runs (cell with vacuum): from 20 s (42 atoms, 24 k-points, bands at 28 k-points) to 39 s (84 atoms, 12 k-points, bands at 23 k-points) on 16 vCPUs (AMD EPYC), summing to 92 s.", "Our DFT code, r²SCAN single point with band energies, 2 runs (14 atoms, bands at 1 k-point): 5 s (54 k-points) and 6 s (96 k-points) on 4 vCPUs (AMD EPYC).", "Our DFT code, HSE06 single point, 4 runs: from 11 s (14 atoms, 54 k-points) to 6.2 min (56 atoms, 4 k-points, cell with vacuum) on 16 vCPUs (AMD EPYC), summing to 13 min.", "Together these used 9.3 vCPU-hours.", "These runs were for 3 cuts of its faces together."]}}